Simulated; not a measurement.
{"formula": "Au2ZnSn", "space_group": "P2_1/m", "property": "Mössbauer parameters", "of": {"nucleus": "119Sn"}, "method": {"name": "r²SCAN", "program": "our DFT code", "known_error": "In our tests its isomer shifts missed 27 measured ones by 0.12 mm/s on average, and its splittings were typically a quarter off, and too large for tin(II)."}, "notes": ["The parameters are for atoms at rest. Velocities are for the γ ray of 23.87 keV. The splitting has the sign of eQVzz, for the excited level's tabulated quadrupole moment Q of −132 mb (Stone, IAEA, INDC(NDS)-0833, 2021).", "The isomer shift is against CaSnO₃ or SnO₂, from the density at the nucleus by a straight line that is fitted to the measured shifts of 27 sites. How well it ranks similar crystals hasn't been tested.", "Spin–orbit coupling is left out, which can move the gradients at and beside Au and Sn. In our tests it moved some heavy elements' by next to nothing, and Bi's in Bi₂Se₃ by over half."], "values": {"sites": {"Sn": {"isomer_shift_mm_per_s": 2.58, "quadrupole_splitting_mm_per_s": 0.53, "Vzz_1e21_V_per_m2": -6.36, "asymmetry": 0.21, "Vzz_axis": "along a"}}}, "structure": {"cell": {"a": 5.53, "b": 3.86, "c": 7.564, "beta": 107.68}, "sites": [["Au", "2e", 0.0673, 0.25, 0.3722], ["Au", "2e", 0.6636, 0.25, 0.7981], ["Zn", "2e", 0.6134, 0.25, 0.4199], ["Sn", "2e", 0.2198, 0.25, 0.8962]], "relaxed_in": "r²SCAN", "starting_structure": "a calculated one from the Alexandria database"}, "ground_state": {"method": "r²SCAN", "program": "our DFT code", "energy_above_hull_meV_per_atom": 60, "magnetic_order": "none"}, "repeats": [{"of": "a Mössbauer calculation", "report": ["Mössbauer parameters of ¹¹⁹Sn, by VASP in r²SCAN, for the crystal at rest and without moments. Every atom is held where it was in our DFT code's calculation of the quadrupole splitting.", "Sn: quadrupole splitting +0.53 mm/s, from Vzz = −6.29 along a and η = 0.22.", "Vzz is in 10²¹ V/m², and the splitting is for Q = −132 mb.", "Spin–orbit coupling is left out, which can move the gradients at and beside Au and Sn.", "By ABINIT in r²SCAN, with every atom held where it was in our DFT code's calculation, the isomer shift of ¹¹⁹Sn is +2.59 mm/s at Sn. ABINIT freezes the core electrons, so it has a straight-line calibration of its own, which misses 27 measured sites by 0.12 mm/s on average.", "ABINIT's shift is for our DFT code's structure, and comes from a line of its own, fitted to nearly the same measured crystals. The number of sites follows from the structure, which the repeat holds, so it isn't checked."]}], "notes_on_the_results": {"notes": ["By Löwdin's projections, Sn's valence shell holds 1.76 s and 2.70 p electrons, of which the p orbital along the axis of Vzz holds 0.92 electrons, and the two across it 0.89 each on average. These counts move charge from anions to cations, so they compare only between sites with like neighbours, and to about 0.03 electron. In our tests an imbalance of under 0.2 electron followed the gradient poorly. In a few test crystals an s electron was worth about +3.6 mm/s of shift, and a p electron −0.4."]}, "run_times": {"this_property": ["Our DFT code, r²SCAN single point with electric field gradients, 2 runs (8 atoms): 16 s (1,188 k-points) and 28 s (2,574 k-points) on 16 vCPUs (AMD EPYC).", "Our DFT code, r²SCAN single point (8 atoms, 560 k-points): 16 s on 16 vCPUs (AMD EPYC).", "Together these used 16 vCPU-minutes."]}}